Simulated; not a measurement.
{"formula": "ZrPd6Ga", "space_group": "P4/mmm", "property": "relaxed structure and formation energy", "method": {"name": "r²SCAN", "program": "dft", "known_error": "On alloys and other crystals with few anions or none in our tests, it missed measured formation enthalpies by 0.05 eV per atom and volumes by 1.5% on average. Its competing phases and elements may have used any of our builds. Put on one zero, their energies agreed within 0.13 meV per atom in nine of ten, but about one magnetic run in fifty ended in another state."}, "notes": ["A learned potential took the relaxation's first steps, and DFT finished it. No distortion of lower symmetry was looked for, except any that an order of spins or orbitals brings, so the crystal may be unstable against one.", "The hull is built from a list of measured and predicted phases of these elements, in the same method. Most of those were relaxed by a learned potential and then loosely by DFT, which in a few left the potential's cell as it was.", "In our tests the cohesive energies of 22 transition metals missed by 0.4 eV per atom on average, and a compound carries its elements' errors in proportion.", "The states at the Fermi level are averaged over about 0.1 eV.", "A label such as Pd1 counts that element's sites, in the structure's order.", "The formation energy is relative to ω-Zr (lower in r²SCAN than its usual form), fcc Pd (ferromagnetic in r²SCAN, unlike the real metal; the moments lower that metal by about 10 meV per Pd atom) and α-Ga.", "Our list of phases has no other structure of this formula, so none was compared."], "structure": {"cell": {"a": 3.971, "c": 7.784}, "sites": [["Zr", "1a", 0, 0, 0], ["Pd", "1c", 0.5, 0.5, 0], ["Pd", "1d", 0.5, 0.5, 0.5], ["Pd", "4i", 0, 0.5, 0.2562], ["Ga", "1b", 0, 0, 0.5]], "relaxed_in": "r²SCAN", "before_relaxation": {"source": "a calculated one from the Alexandria database", "space_group": "P4/mmm", "cell": {"a": 4.006, "c": 7.865}, "sites": [["Zr", "1a", 0, 0, 0], ["Pd", "1c", 0.5, 0.5, 0], ["Pd", "1d", 0.5, 0.5, 0.5], ["Pd", "4i", 0, 0.5, 0.2557], ["Ga", "1b", 0, 0, 0.5]]}}, "values": {"formation_energy_eV_per_atom": -0.689, "energy_above_hull_meV_per_atom": 0, "cohesive_energy_eV_per_atom": 4.83, "band_gap_eV": 0.0, "states_at_fermi_level_per_eV_per_atom": 0.27, "unenhanced_sommerfeld_coefficient_mJ_per_K2_per_mol_of_atoms": 0.64, "density_g_per_cm3": 10.82, "volume_Å3_per_atom": 15.34, "magnetic_order": "none", "dimensions_of_bonding": 3, "is_polar": false, "nearest_neighbours_Å": {"Pd–Ga": 2.75, "Pd–Pd": 2.75, "Zr–Pd": 2.81}, "neighbours": {"Zr": "12 Pd at 2.81 Å [cuboctahedron]", "Pd1": "4 Zr at 2.81 Å and 8 Pd at 2.81 Å [cuboctahedron]", "Pd2": "8 Pd at 2.75 Å and 4 Ga at 2.81 Å [cuboctahedron]", "Pd3": "8 Pd (2 at 2.75 and 6 at 2.81 Å), 2 Ga at 2.75 Å and 2 Zr at 2.81 Å [cuboctahedron]", "Ga": "12 Pd (8 at 2.75 and 4 at 2.81 Å) [cuboctahedron]"}, "shortest_distances_of_other_pairs_Å": {"Zr–Ga": 3.89, "Zr–Zr": 3.97, "Ga–Ga": 3.97}, "lowest_mixture_of_other_formulas": [{"formula": "Zr2Pd9Ga", "space_group": "P4/mmm", "share_of_atoms": 0.5, "formation_energy_eV_per_atom": -0.743, "structure_is_from": "Alexandria"}, {"formula": "Pd2Ga", "space_group": "Pnma", "share_of_atoms": 0.25, "formation_energy_eV_per_atom": -0.645, "structure_is_from": "the Materials Project"}, {"formula": "ZrPd5", "space_group": "Cmmm", "share_of_atoms": 0.25, "formation_energy_eV_per_atom": -0.617, "structure_is_by_analogy": true}], "energy_above_that_mixture_meV_per_atom": -2}, "notes_on_the_results": {"notes": ["The relaxed crystal is itself among the listed phases, one from Alexandria.", "No lower state came from starting with parallel spins."]}, "run_times": {"relaxation_and_ground_state": ["The learned potential PET-MAD, first guess at the structure, which DFT may not use (8 atoms): 14 s on 4 vCPUs (AMD EPYC).", "r²SCAN single point, 5 runs (8 atoms): from 7 s (294 k-points, light settings) to 15 s (810 k-points) on 4 vCPUs (AMD EPYC), summing to 56 s.", "r²SCAN relaxation (8 atoms, 294 k-points, 6 steps): 16 s on 4 vCPUs (AMD EPYC).", "r²SCAN single point with band energies (8 atoms, 384 k-points, bands at 186 k-points): 15 s on 4 vCPUs (AMD EPYC).", "Together these used 6.7 vCPU-minutes."]}}